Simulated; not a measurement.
{"formula": "KCaP3O9", "space_group": "P-6c2", "property": "Seebeck coefficient against doping and temperature", "of": {"carriers": "electrons"}, "method": {"name": "Boltzmann equation at a constant relaxation time, on r²SCAN's bands with spin–orbit coupling", "program": "The DFT code and BoltzTraP2 26.3.1", "known_error": "In our only tests with gaps over 1 eV in r²SCAN, on three oxides and TiCoSb, whose gaps reach 2.2 eV, it fell short of all 14 measured coefficients, typically by a third. Our checks add no k-points between the lines that a note describes, so a value can occasionally be off by several times what they show, above all where many bands cross near an edge, as in a supercell."}, "notes": ["Each mass is that of one parabolic band with as many electrons and the same conductivity or Seebeck coefficient.", "The values without an axis are for grains of all orientations side by side.", "While one sign of carrier conducts, the coefficient depends on how the relaxation time changes with energy, and not on its length. The second set of values has scattering in proportion to the density of states, which in doped crystals missed measurements by more, nearly always falling short, and sometimes had the wrong sign.", "The highest power factor is sought among the dopings of 10¹⁷ to 10²¹ per cm³ that give the coefficient the carriers' own sign, and leave the Fermi level within 0.5 eV of the gap.", "Doping only moves the Fermi level in the static crystal's bands, which is crude at 10²¹ per cm³. Phonon drag and polarons are left out, and whether the crystal can be so doped or so heated isn't calculated.", "The remaining notes are on the crystal's structure and ground state.", "The gap in r²SCAN is typically 20 to 30% too narrow, by our tests."], "structure": {"cell": {"a": 6.813, "c": 10.429}, "sites": [["K", "2a", 0, 0, 0], ["Ca", "2c", "1/3", "2/3", 0], ["P", "6k", 0.4352, 0.0641, 0.25], ["O", "6k", 0.4402, 0.3016, 0.25], ["O", "12l", 0.0541, 0.3845, 0.1275]], "relaxed_in": "r²SCAN", "starting_structure": "a measured one from the Crystallography Open Database"}, "values": {"net_doping_per_cm3": [1e+18, 1e+19, 1e+20, 1e+21], "seebeck_coefficient_microvolt_per_K": {"300 K": [-416, -225, -75, null], "600 K": [-506, -310, -133, null], "900 K": [-560, -362, -176, null]}, "seebeck_coefficient_with_scattering_by_density_of_states_microvolt_per_K": {"300 K": [-370, -183, null, null], "600 K": [-460, -265, -97, null], "900 K": [-511, -315, -134, null]}, "seebeck_coefficient_by_axis_microvolt_per_K": {"a": {"300 K": [-416, -225, -75, null], "600 K": [-507, -311, -133, null], "900 K": [-560, -363, -176, null]}, "c": {"300 K": [null, null, null, null], "600 K": [-506, -310, -133, null], "900 K": [-560, -362, -177, null]}}, "conductivity_over_relaxation_time_1e18_per_ohm_m_s": {"300 K": [0.051, 0.5, 4.9, null], "600 K": [0.05, 0.5, 4.9, null], "900 K": [0.049, 0.48, 4.8, null]}, "conductivity_over_relaxation_time_by_axis_1e18_per_ohm_m_s": {"a": {"300 K": [0.052, 0.52, 5.1, null], "600 K": [0.051, 0.51, 5.0, null], "900 K": [0.05, 0.5, 4.9, null]}, "c": {"300 K": [null, null, 4.6, null], "600 K": [0.046, 0.46, 4.5, null], "900 K": [0.045, 0.45, 4.4, null]}}, "fermi_level_above_the_conduction_band_bottom_eV": {"300 K": [-0.06, 0.01, 0.14, null], "600 K": [-0.17, -0.05, 0.12, null], "900 K": [-0.31, -0.13, 0.09, null]}, "conductivity_mass_in_electron_masses": {"300 K": [0.56, 0.56, 0.57, null], "600 K": [0.57, 0.57, 0.58, null], "900 K": [0.58, 0.58, 0.59, null]}, "seebeck_mass_in_electron_masses": {"300 K": [0.55, 0.55, 0.56, null], "600 K": [0.55, 0.55, 0.56, null], "900 K": [0.56, 0.56, 0.56, null]}, "highest_power_factor_over_relaxation_time_1e10_W_per_m_K2_s": {"300 K": 3.1, "600 K": null, "900 K": 16}, "doping_at_that_power_factor_per_cm3": {"300 K": 4e+19, "600 K": null, "900 K": 2e+20}, "seebeck_coefficient_at_that_power_factor_microvolt_per_K": {"300 K": -130, "600 K": null, "900 K": -134}, "gap_of_these_bands_eV": 5.86}, "ground_state": {"method": "r²SCAN", "program": "dft", "energy_above_hull_meV_per_atom": 1, "magnetic_order": "none"}, "notes_on_the_results": {"notes": ["The bands have a gap of 5.86 eV, against a gap of 5.86 eV without spin–orbit coupling.", "Within 0.3 eV of their bottom, the conduction bands have minima at Γ (one valley).", "The sums count the calculated bands' states within 1.2 eV of the band edges, with BoltzTraP2's limit on the Fermi function's argument (fd._FD_XMAX) set to 60. For the second set, our script finds the mean squared velocity at each energy in bins of 0.005 meV, on up to eight randomly shifted k-meshes.", "BoltzTraP2 interpolated the bands from 171 k-points that symmetry leaves distinct, and misses further points near the edges by about 1 meV. The crystal's lattice planes lie up to 10.4 Å apart, so each k-point near a band edge was put on a line of 16 across the zone, at right angles to those planes. As a check, the sums were repeated with lines of half as many, and with a Fourier series that is smoother from one line to the next, each time with other random shifts. That changes the given tables of Seebeck coefficients and conductivities by 4% or less, with a coefficient's size taken as at least 86 μV/K and at most 500. Any that it changes by over 5%, or doesn't give, is null, as is an axis's coefficient wherever its conductivity is. So is any mass or power factor that rests on one, or itself changes by over 10%, or whose best doping isn't settled.", "A Seebeck coefficient is also null where the Fermi level would lie over 0.5 eV beyond the gap, which wasn't calculated."]}, "run_times": {"this_property": ["r²SCAN+SOC single point with band energies, 2 runs (28 atoms, 48 k-points): 36 s (bands at 21 k-points) and 2.3 min (bands at 76 k-points) on 16 vCPUs.", "r²SCAN+SOC single point with band energies (28 atoms, 48 k-points, bands at 120 k-points): 11 min on 16 vCPUs (Intel Xeon).", "BoltzTraP2, band interpolation and Boltzmann transport, 3 runs (28 atoms, 24 bands): from 12 s to 14 s (both of those: 171 irreducible k-points) on 4 vCPUs (AMD EPYC), summing to 40 s.", "BoltzTraP2, band interpolation and search for valleys (28 atoms, 24 bands, 57 irreducible k-points): 2 s on 4 vCPUs (AMD EPYC).", "Together these used 3.7 vCPU-hours."]}}